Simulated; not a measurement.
{"formula": "BaIr2F12", "space_group": "P-1", "property": "one free layer's structure and bands, and the energy to peel it off the crystal", "method": {"name": "r²SCAN+rVV10, with HSE06 for the gap that is marked so", "program": "dft", "known_error": "Layers with moments or a Hubbard U are all but untested against measurement, and in our tests of r²SCAN+rVV10 on others its exfoliation energies lay within the wide scatter of measurements for three crystals and 35% under the one measurement for a fourth, the gaps of 11 monolayers were on average a fifth narrower than tunnelling spectra give on a substrate (which itself narrows them), and the ionisation energies of three dichalcogenides were within 0.15 eV of the usual values on a substrate, so that with the narrow gaps their affinities came out 0.4 to 0.6 eV too large, while wide-gap BN's ionisation energy was 1.5 eV too small. Those tests were all without HSE06."}, "notes": ["Here k is in the reciprocal vectors of the layer's cell.", "The layer's other figures leave out spin–orbit coupling.", "The free layer keeps the order of spins that it has within the crystal, and no other was tried.", "The shortest contact between the crystal's layers is F–F.", "The layer was relaxed with about 14 Å of vacuum between its images, keeping its symmetry, and wasn't tested for distortions or unstable vibrations. Its cell is converged to about 0.3% by its stress, with any steps made between relaxations in fixed cells.", "The space group and the ground state are the bulk crystal's, as are the sizes of the errors in the later notes, though their warnings about the method hold for the layer too.", "The remaining notes are on the crystal's structure and ground state.", "The ground state's two gaps alone don't show whether spin–orbit coupling has inverted the bands.", "Without a U, the gap in r²SCAN+rVV10 of a compound with moments on an open d shell can be several times too narrow.", "With spin–orbit coupling a gap in r²SCAN+rVV10 is usually too narrow, unless the bands are inverted, so it needn't be nearer the real one than the gap without.", "The magnetic orders were compared without spin–orbit coupling, which is strong on Ir, and can change which is lowest.", "r²SCAN+rVV10 can choose the wrong magnetic order, or give one to a crystal that really has none."], "caution": "Some of these results are doubtful; see the notes after them.", "values": {"exfoliation_energy_meV_per_Å2": 17.5, "exfoliation_energy_meV_per_atom": 28, "layer_band_gap_eV": 0.48, "layer_gap_is_direct": null, "layer_least_direct_gap_eV": 0.49, "layer_least_direct_gap_at": "k = (0, 0.5)", "layer_band_gap_hse06_eV": 2.04, "layer_band_gap_with_spin_orbit_eV": 0.32, "layer_ionisation_energy_eV": 8.13, "layer_electron_affinity_eV": 7.64, "layer_magnetic_order": "antiferromagnetic", "layer_thickness_between_outermost_nuclei_Å": 7.62, "layer_strain_when_freed_percent": {"least": -0.2, "greatest": 0.2}, "layer_spacing_in_the_crystal_Å": 8.49, "shortest_contact_between_layers_Å": 2.77}, "structure": {"free_layer": {"layer_group_in_its_standard_setting": "p-1", "cell": {"a": 4.87, "b": 4.969, "gamma": 97.23}, "columns": ["element", "x", "y", "height_Å", "moment_within_its_sphere_μB"], "atoms": [["Ba", 0.5, 0.0, 0.0, 0.0], ["Ir", 0.0779, 0.5714, -2.344, 0.84], ["Ir", 0.9221, 0.4286, 2.344, -0.84], ["F", 0.9238, 0.7085, -3.81, 0.23], ["F", 0.1971, 0.2793, -3.247, 0.13], ["F", 0.4238, 0.7906, -2.591, 0.07], ["F", 0.7431, 0.3427, -1.922, 0.07], ["F", 0.9786, 0.8692, -1.249, 0.05], ["F", 0.2422, 0.4522, -0.752, 0.08], ["F", 0.7579, 0.5478, 0.752, -0.08], ["F", 0.0214, 0.1308, 1.249, -0.05], ["F", 0.2569, 0.6573, 1.922, -0.07], ["F", 0.5762, 0.2094, 2.591, -0.07], ["F", 0.8029, 0.7207, 3.247, -0.13], ["F", 0.0762, 0.2915, 3.81, -0.23]], "relaxed_in": "r²SCAN+rVV10"}, "bulk_crystal": {"cell": {"a": 4.872, "b": 4.965, "c": 8.716, "alpha": 92.6, "beta": 102.25, "gamma": 97.04}, "sites": [["Ba", "1a", 0, 0, 0], ["Ir", "2i", 0.3129, 0.3954, 0.725], ["F", "2i", 0.0449, 0.8254, 0.3037], ["F", "2i", 0.1544, 0.6806, 0.623], ["F", "2i", 0.2247, 0.5363, 0.9135], ["F", "2i", 0.3315, 0.3725, 0.2247], ["F", "2i", 0.398, 0.239, 0.5513], ["F", "2i", 0.4619, 0.1108, 0.8519]], "relaxed_in": "r²SCAN+rVV10", "starting_structure": "a calculated one from the Open Quantum Materials Database"}}, "ground_state": {"method": "r²SCAN+rVV10", "program": "dft", "energy_above_hull_meV_per_atom": 0, "magnetic_order": "antiferromagnetic", "kind_of_order_is_decided_in_this_method": false}, "notes_on_the_results": {"notes": ["The layer's gap comes out indirect, with its valence top at a point near k = (0.05, 0.32) and its conduction bottom at k = (0.5, 0), but by under 0.1 eV, too little for the method to settle.", "In HSE06, by the DFT code, at the same positions and without spin–orbit coupling, the layer's gap is 2.04 eV. The crystal's gap in HSE06 is 2.04 eV.", "In the DFT code's r²SCAN+rVV10, the layer's gap is 0.32 eV with spin–orbit coupling and 0.48 eV without. The gaps alone don't show whether it has inverted the bands. The run with the coupling was started with the spins along the layer's normal.", "The remaining notes are on the crystal's structure and ground state.", "The crystal's relaxation began in space group P1 with 15 atoms in the primitive cell, and ended within 0.03 Å of the higher symmetry of space group P-1.", "The magnetic order is undecided, since the lowest states are too close to rank with confidence.", "The gap depends on the order: in r²SCAN+rVV10 and on the same k-points, another state, with a net moment of 4.0 μB per formula unit, has a gap that is 0.09 eV narrower.", "By the formula's charges, its Ir has four 5d electrons, and in an octahedron spin–orbit coupling usually leaves such an ion with no moment (J = 0). So the real crystal may well have no moments on Ir, and no order of them. In our tests K₂OsBr₆ and Ba₂YIrO₆ kept their moments even with the coupling, though both are really non-magnetic (Warzanowski et al., doi:10.1103/PhysRevB.108.125120, 2023; and Hammerath et al., arXiv:1707.06027, 2017)."]}, "run_times": {"this_property": ["r²SCAN+rVV10 single point, 5 runs (15 atoms, spin-polarised): from 26 s (49 k-points, cell with vacuum) to 41 s (245 k-points) on 16 vCPUs (AMD EPYC), summing to 2.8 min.", "r²SCAN+rVV10 relaxation in a fixed cell, 5 runs (15 atoms, 49 k-points, spin-polarised, cell with vacuum): from 33 s (5 steps) to 44 s (6 steps) on 16 vCPUs (AMD EPYC), summing to 3.1 min.", "r²SCAN+rVV10 single point with band energies, 5 runs (15 atoms, spin-polarised, cell with vacuum): from 22 s (30 k-points, bands at 15 k-points) to 76 s (49 k-points, bands at 126 k-points) on 16 vCPUs (AMD EPYC), summing to 4.4 min.", "HSE06 single point with band energies (15 atoms, 25 k-points, bands at 3 k-points, spin-polarised, cell with vacuum): 63 s on 32 vCPUs (AMD EPYC).", "HSE06 single point with band energies (15 atoms, 50 k-points, bands at 4 k-points, spin-polarised): 62 s on 16 vCPUs (AMD EPYC).", "r²SCAN+rVV10+SOC single point with band energies, 2 runs (15 atoms, 30 k-points, cell with vacuum): 53 s (with a search for the band edges over many further k-points) and 79 s (bands at 15 k-points) on 16 vCPUs (AMD EPYC).", "Together these used 4.2 vCPU-hours."]}}